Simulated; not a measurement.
{"material": "amorphous Si₆₈Al₃₂ oxynitride with 68% N", "nominal_atomic_percent": {"Al": 13.48, "N": 39.35, "O": 18.52, "Si": 28.65}, "how_its_cells_were_made": "The learned potential PET-MAD-S 1.6 cooled 6 melts of about 101 atoms (starting temperature 3600 to 4300 K) at 80 to 94 K/ps, with its pressure corrected to DFT's, to 45% of their starting temperature, and then to 300 K in a few ps. VASP, in r²SCAN+rVV10 without spin, then relaxed each glass's atoms and volume at 0 K. Springs kept the hot anions from pairing. So fast a quench leaves more disorder than a real glass has, and the composition may really crystallise or unmix.", "cell": "Number 2 of 6. One cell's values scatter about the glass's.", "atoms_in_the_cell": {"Al": 14, "N": 40, "O": 19, "Si": 29}, "structure": {"method": "A learned potential's quench, last relaxed in r²SCAN+rVV10 by our DFT code.", "cubic_cell_side_angstrom": 10.622, "positions_angstrom": {"Al": [[5.87, 9.59, 0.66], [5.18, 5.54, 7.22], [7.47, 3.75, 2.49], [8.93, 5.6, 0.27], [9.07, 1.77, 4.08], [7.83, 8.65, 3.53], [10.5, 2.35, 1.38], [3.55, 8.29, 2.81], [9.31, 10.09, 1.9], [0.72, 8.15, 3.47], [7.95, 4.59, 5.45], [4.55, 5.04, 2.25], [7.14, 1.76, 0.05], [1.11, 0.24, 3.15]], "N": [[10.32, 3.02, 8.35], [3.99, 8.33, 1.0], [1.88, 1.8, 3.83], [3.51, 0.08, 5.26], [1.0, 1.09, 6.52], [9.09, 7.37, 0.6], [10.51, 9.75, 0.59], [7.64, 10.0, 7.84], [0.73, 3.7, 2.33], [3.88, 7.54, 9.26], [8.85, 4.73, 1.89], [1.36, 7.37, 10.46], [3.49, 2.53, 5.96], [1.34, 1.62, 0.5], [5.72, 1.56, 7.42], [4.96, 4.27, 8.58], [2.41, 4.65, 4.28], [2.69, 8.6, 7.05], [7.15, 7.21, 2.62], [5.4, 7.37, 6.99], [0.94, 9.75, 4.82], [7.29, 8.96, 5.26], [7.4, 2.54, 9.05], [9.96, 1.05, 2.66], [4.08, 2.64, 0.05], [9.4, 4.95, 6.55], [9.05, 0.68, 5.47], [7.52, 9.6, 1.79], [6.44, 2.53, 1.57], [4.47, 6.5, 3.4], [7.05, 6.21, 5.07], [6.17, 0.32, 10.14], [2.46, 7.7, 4.37], [8.58, 4.9, 9.29], [3.74, 5.48, 6.14], [8.04, 7.19, 7.49], [2.42, 4.42, 10.12], [6.41, 7.92, 10.57], [4.77, 5.52, 0.52], [6.87, 4.47, 7.01]], "O": [[9.62, 8.86, 3.23], [9.98, 8.41, 8.99], [3.76, 3.43, 2.48], [9.65, 9.29, 6.67], [2.32, 9.89, 10.03], [0.21, 0.47, 8.93], [6.12, 4.71, 3.08], [2.27, 2.09, 8.68], [1.39, 3.91, 6.62], [0.65, 5.65, 8.44], [1.88, 9.36, 2.52], [4.9, 9.8, 7.99], [0.09, 5.24, 0.38], [9.11, 2.4, 0.19], [5.67, 1.13, 4.69], [4.87, 9.29, 3.46], [4.34, 0.9, 2.36], [0.39, 6.49, 2.85], [8.16, 3.27, 4.18]], "Si": [[4.17, 4.32, 10.06], [1.29, 5.69, 9.94], [8.24, 5.49, 7.74], [0.11, 4.46, 7.44], [2.44, 9.05, 5.53], [6.23, 6.29, 3.62], [8.08, 10.11, 6.18], [2.82, 4.11, 5.89], [3.26, 6.17, 4.63], [4.91, 7.17, 10.62], [8.76, 8.63, 8.02], [8.91, 3.19, 9.32], [0.96, 0.11, 10.35], [6.2, 3.18, 8.05], [4.62, 0.19, 3.83], [10.41, 8.19, 10.55], [7.59, 7.9, 1.15], [6.87, 7.51, 6.19], [4.18, 8.32, 7.73], [2.31, 1.39, 5.42], [10.5, 5.15, 2.13], [4.73, 1.36, 6.07], [6.13, 0.11, 8.45], [2.41, 2.63, 10.22], [10.55, 10.51, 5.93], [2.77, 8.36, 10.33], [0.79, 1.73, 8.09], [4.75, 2.28, 1.57], [2.11, 3.38, 3.22]]}}, "density": {"method": "The volume that VASP's r²SCAN+rVV10 gave after the learned potential's quench.", "known_error": "It was 4% from the measured density (root mean square) in 45 oxide glasses and dense films.", "g_per_cm3": 2.85}, "thermal_conductivity": {"method": "Calculated by the harmonic theory of Allen and Feldman, in r²SCAN+rVV10 without spin, by our plane-wave PAW DFT code. That relaxed the cell's atoms again at its volume, to 0.003 eV/Å, and found its force constants by perturbation theory, at 500 eV and Γ. They were interpolated to 4×4×4 wavevectors, with the long-ranged forces of the Born charges. A mode's diffusivity sums its couplings to the others by the heat flux, and we gave that sum's delta function a Gaussian's standard deviation of 1.7 meV, which is four spacings of the lower half of the modes. The modes have Bose–Einstein statistics, and the structure is frozen at every temperature. Anharmonicity, the long free paths of sound waves, any electrons' heat and a film's interfaces are left out.", "known_error": "It usually reads low, and it failed its check on films. For about 55 bulk oxide glasses at room temperature, it gave a median 0.8 of the measured value, and 0.65 to 1.1 for eight in ten. About a quarter of those were measured as diffusivities, which we multiplied by our own heat capacities. For 19 oxide and nitride films the median was 0.8 too, but that range was 0.5 to 1.6, and it predicted the changes between one laboratory's films no better than assuming none. In–Zn and In–Ga–Zn oxides read 0.45 to 0.75, and no oxide of Hf or Zr could be checked. Other temperatures are nearly unchecked, and the cold values can be much lower still, as Si₃N₄'s was at 100 K.", "cautions": ["Some of these results are doubtful; see the notes after them."], "at_300_k_w_per_m_k": 1.28, "along_x_y_and_z_at_300_k_w_per_m_k": [1.23, 1.39, 1.23], "by_temperature_w_per_m_k": {"100 K": 0.492, "150 K": 0.779, "200 K": 0.998, "250 K": 1.16, "300 K": 1.28, "400 K": 1.45, "500 K": 1.55, "600 K": 1.61}, "notes_on_the_results": {"cautions": ["In this cell, halving or doubling the Gaussian changes the value at 100 K by 15%."]}}, "dielectric_response": {"method": "Perturbation theory in r²SCAN+rVV10 by our DFT code, on a shifted 2×2×2 mesh, with the ions' part from the harmonic modes at Γ. One soft mode can dominate that part in a cell.", "known_error": "These weren't themselves checked against measurements. In 356 oxide cells both constants were a median 2% above those of a method in VASP, whose static constant erred by about 25% against measured oxides. That one was 1.6 to 1.8 times too high for five of nine films with much La or Zr, and only 0.4 to 0.6 of the four highest measured constants, those of Nb₂O₅, SrTa₂O₆, LaLuO₃ and a bismuth borate.", "electronic_dielectric_constant": 3.52, "static_dielectric_constant": 7.46, "mean_born_charges_e": {"Al": 2.69, "N": -2.32, "O": -1.99, "Si": 3.2}}, "run_times": ["r²SCAN+rVV10 relaxation, perturbation theory with a field and Allen–Feldman sums in our DFT code (102 atoms): 367 s on 16 vCPUs (AMD EPYC)."]}